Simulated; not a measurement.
{"material": "amorphous Ga₃₀Se₇₀", "nominal_atomic_percent": {"Ga": 30.0, "Se": 70.0}, "how_its_cells_were_made": "A learned potential (a NEP) cooled 6 melts of about 100 atoms (starting temperature 1200 K) at 0.7 K/ps, under 0.3 GPa, and another, PET-MAD, annealed them. VASP, in r²SCAN+rVV10 without spin, then relaxed each glass's atoms and volume at 0 K. The melts were cooled under a load, which was chosen to bring six trial glasses near their measured densities. So fast a quench leaves more disorder than a real glass has, and the composition may really crystallise or unmix.", "cells": 6, "density": {"method": "The volume that VASP's r²SCAN+rVV10 gave after the learned potential's quench.", "known_error": "It was about 4% under the measured density in 32 chalcogenide glasses and films.", "g_per_cm3": 4.59}, "thermal_conductivity": {"method": "Calculated by the harmonic theory of Allen and Feldman, in r²SCAN+rVV10 without spin, by our plane-wave PAW DFT code. That relaxed each cell's atoms again at its volume, to 0.003 eV/Å, and found its force constants by perturbation theory, at 420 eV and Γ. They were interpolated to 4×4×4 wavevectors, with the long-ranged forces of the Born charges. Those forces are left out in cells 1, 2, 3, 5 and 6, where the filled and empty levels at that k-point, which may be a defect's, lie within 0.5 eV, and the levels there are smeared by 0.05 eV. A mode's diffusivity sums its couplings to the others by the heat flux, and we gave that sum's delta function a Gaussian's standard deviation of 0.41 to 0.43 meV, which is four spacings of the lower half of the modes. The modes have Bose–Einstein statistics, and the structure is frozen at every temperature. Anharmonicity, the long free paths of sound waves, any electrons' heat and a film's interfaces are left out.", "known_error": "It usually reads low, and it failed its check on changes. For about 35 chalcogenide glasses and films at room temperature, it gave a median of about 0.75 of the measured value, and 0.6 to 1.15 for eight in ten. Most bulk selenides read about 0.7, as did Ge₂Sb₂Te₅, the best-measured film, while one laboratory's films and two Te-rich glasses mostly read high. It followed the changes among bulk Ge–Ga–Se glasses, but among like tellurides it did worse than assuming none. Other temperatures are unchecked, and many such glasses soften or crystallise below 600 K.", "numerical_tests": "In tests on about ten chalcogenide cells, another k-point moved the value at 300 K by up to 4%, and the recommended 500 eV by about 1% at most. Leaving out the Born charges' forces lowered it by 2 to 6%. VASP's force constants, with our own sum, gave 7% more in one cell. Twice the atoms moved GeSe₂'s by −1 ± 3%.", "at_300_k_w_per_m_k": 0.174, "its_standard_error_over_the_cells": 0.003, "by_cell_at_300_k_w_per_m_k": {"1": 0.171, "2": 0.184, "3": 0.177, "4": 0.164, "5": 0.167, "6": 0.182}, "thermal_diffusivity_at_300_k_mm2_per_s": 0.122, "by_temperature_w_per_m_k": {"100 K": 0.154, "150 K": 0.166, "200 K": 0.17, "250 K": 0.173, "300 K": 0.174, "400 K": 0.176, "500 K": 0.176, "600 K": 0.177}}, "minimum_thermal_conductivity": {"method": "Cahill and Pohl's formula, for comparison, with the speeds of sound from Voigt's averages of VASP's r²SCAN+rVV10 elastic constants. For those a learned potential proposed how the ions follow a strain.", "known_error": "It reads high. For about 35 chalcogenides, the value at 300 K was a median 1.3 times the measured one, and 1.1 to 2.1 for eight in ten. Such cells' Young's moduli average about 14% under the measured ones, so the speeds are probably a little low.", "longitudinal_and_transverse_speeds_km_per_s": [2.63, 1.46], "at_300_k_w_per_m_k": 0.33, "at_high_temperature_w_per_m_k": 0.34}, "thermodynamics": {"method": "Our harmonic sums over the same r²SCAN+rVV10 modes of our DFT code, at constant volume.", "known_error": "They weren't checked against measurements. They leave out anharmonicity, expansion, the glass transition and the configurational entropy.", "heat_capacity_j_per_g_k": {"100 K": 0.224, "150 K": 0.269, "200 K": 0.292, "250 K": 0.303, "300 K": 0.31, "400 K": 0.317, "500 K": 0.321, "600 K": 0.323}, "vibrational_entropy_at_300_k_j_per_k_and_mole_of_atoms": 39.6, "zero_point_energy_mev_per_atom": 27.4}, "vibrations": {"method": "Our sums over the same harmonic r²SCAN+rVV10 modes and Allen–Feldman diffusivities of our DFT code, with the cells pooled. A participation ratio is 1 where all atoms share a mode's energy equally.", "known_error": "They weren't checked against measurements. In four cells of various glasses, VASP's wavenumbers agreed within about 5 cm⁻¹ (root mean square). So small a cell describes the lowest band poorly, and overstates a localised mode's participation ratio.", "columns": ["per cent of the modes", "their mean diffusivity in mm²/s", "per cent of the conductivity at 300 K", "their mean participation ratio at Γ", "per cent of the infrared intensity at Γ, by the Born charges of cell 4"], "by_wavenumber_per_cm": {"0 to 20": [1.5, 0.611, 8.0, 0.27, 0.1], "20 to 40": [6.4, 0.342, 18.9, 0.41, 0.8], "40 to 60": [9.6, 0.24, 19.8, 0.44, 2.2], "60 to 80": [11.7, 0.189, 18.8, 0.49, 3.0], "80 to 100": [10.6, 0.149, 13.4, 0.49, 3.4], "100 to 120": [8.6, 0.106, 7.7, 0.42, 3.1], "120 to 140": [4.4, 0.057, 2.1, 0.27, 2.6], "140 to 160": [2.6, 0.019, 0.4, 0.11, 2.9], "160 to 180": [5.5, 0.033, 1.5, 0.18, 4.9], "180 to 200": [6.0, 0.031, 1.5, 0.2, 7.6], "200 to 220": [5.6, 0.03, 1.3, 0.19, 12.3], "220 to 240": [6.8, 0.038, 2.1, 0.22, 19.1], "240 to 260": [7.9, 0.037, 2.2, 0.2, 12.0], "260 to 280": [6.9, 0.03, 1.6, 0.15, 13.6], "280 to 300": [4.5, 0.02, 0.7, 0.11, 9.4], "300 to 320": [1.3, 0.007, 0.1, 0.05, 3.1]}}, "run_times": ["r²SCAN+rVV10 relaxation, perturbation theory and Allen–Feldman sums in our DFT code, 5 runs (100 atoms): 3,196 to 3,545 s each on 16 vCPUs (AMD EPYC).", "r²SCAN+rVV10 relaxation, perturbation theory with a field and Allen–Feldman sums in our DFT code (100 atoms): 4,065 s on 16 vCPUs (AMD EPYC)."]}